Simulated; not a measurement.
{"subject": "A step of wet etching: the Si–O bond of Si(CH₃)₃–OSiH₃, attacked in water by HF₂⁻ with NH₄⁺, with 3 further water molecules", "context": "The cluster is a free molecule that stands for one site of a low-k organosilicate, with no lattice to hold it. The etchant is met in buffered HF. Clusters and etchants are crossed systematically, so this needn't be a workable etch, and one step's rate isn't a film's etch rate.", "cluster_smiles": "C[Si:1](C)(C)[O:2][SiH3]", "etchant_smiles": "[F-:3].F.[NH4+]", "numbered_atoms": "1 is the centre, 2 leaves it, and 3 or an atom like it attacks. Protons on N, O, S and halogens are free to move, so the names are of the starting forms.", "total_charge": 0, "method": {"search": "A learned potential (OrbMol-v2), with a correction for the solvent that we fitted to DFT, searched at random for the complexes, intermediates and saddles, with protons passing directly or by way of the other molecules. It kept only paths on which the named etchant breaks the named bond, though a water may bind the centre too, and which leave the cluster's other bonds whole. So an attack by another of the molecules, on another bond or on a capping group may be faster. Most of that search ran on a quicker network that we taught to copy the potential, which then refined the lowest. All structures are closed shells, so no path by way of radicals, or of the solid's own electrons and holes, was searched.", "structures_and_vibrations": "B3LYP-D4 in PySCF, in a C-PCM continuum of water with SMD's radii (but at least 2 Å for metals), then converged the lowest candidates, followed each saddle downhill to both its ends by relaxations in short steps, and gave the vibrations, by differences of its forces. Its basis is def2-SVP on H to F, and def2-TZVP on heavier atoms without the main groups' f functions, with diffuse functions on N, chalcogens and halogens. Every structure, vibration and energy here is from DFT or beyond. ", "energies": "Final energies are single points by PySCF, in the def2-TZVPD basis with density fitting, in SMD's continuum of water at 25 °C, with SMD18's radii for Br and I and at least 2 Å for each metal. Elements past Kr have def2's scalar-relativistic core potentials, and there is no other relativity, no spin–orbit coupling and no counterpoise correction. The second continuum is C-PCM, with 1.2 times the van der Waals radii (1.32 Å for H, and at least 2.4 Å for metals) and no surface tensions. The values in a vacuum are on the same structures. There most ions with two or more negative charges don't bind their last electrons, which only the basis holds in. CCSD(T) is a composite estimate of its basis limit in a vacuum, with ωB97M-V's solvation energy added: Hartree–Fock in quadruple zeta, MP2's correlation extrapolated from triple and quadruple zeta (both by PySCF), and Psi4's DLPNO-CCSD(T) less its local MP2 in triple zeta, with its normal cut-offs, but for a tight one on pairs and looser ones on triples. The bases are jun-cc-pV(n+d)Z for H, B to F and Al to Cl, cc-pwCVnZ for the d block, and aug-cc-pwCVnZ less its highest diffuse shell for the heavier p block, with core potentials from Cu on. The d block's outer cores and the heavier p block's d shells are correlated, and other cores are frozen. On 14 small reactions of ours, the local approximation was 0.014 eV (0.6% of their mean size) from canonical CCSD(T) on average, and at most 0.04 eV (3%), and bound every complex a little too weakly.", "charges_and_bond_orders": "Charges, Wiberg's bond orders (both in intrinsic atomic orbitals) and frontier levels are ωB97M-V's in SMD. Atoms are numbered by their lines in that point's own structure, and angles are in degrees.", "free_energies": "A free energy adds to each method's energy the zero-point and thermal terms of a rigid rotor and harmonic oscillator, with Grimme's free-rotor entropy for soft modes, at 1 mol/L. Each state is the lowest arrangement that was found for it, with no symmetry number or entropy of conformers, so values are for one bond. Changes of conformer and of hydrogen bonds, the moves of protons away from an intermediate's centre or within the reactants' and products' complexes, and a metal's uptake of water are all taken to be fast.", "barriers_and_rates": "The barrier is the largest rise in free energy along the path, from the separate reactants, their complex, or any intermediate that is reached before that rise's top. B3LYP-D4, with estimated thermal terms, judges which minima off the path are so reached. But where such a minimum seemed deep enough to raise the barrier, and its way in lay within about 30 kJ/mol of that top, ωB97M-V at 25 °C settles it for all methods. Every method's barrier is along the path that is lowest by ωB97M-V, which needn't be its own lowest. Rates are Eyring's, with no tunnelling or recrossing. The continuum is that of pure water at 25 °C at every temperature, which is a rough stand-in for a hot or concentrated bath, and its own entropy is counted in the energy. Bringing molecules together costs a gas's entropy here, so a barrier from the separate reactants probably grows too fast with temperature, by roughly 15 kJ/mol in 100 K, and these rates give no reliable activation energy."}, "known_errors": "These calculations missed their check against measurements, in every method. On 31 measured rates of molecules in water, ωB97M-V's barriers are 13 kJ/mol (17%) off on average, which is over a hundredfold in rate. It orders 49 of 53 clearly different pairs of molecules' rates rightly, but its differences are about as far off as the measured ones are large. Against 19 etch rates of Si, Ge and their compounds, each taken as one site's barrier, it's 27 kJ/mol (30%) off, and orders only 16 of 21 clear pairs rightly, so it doesn't predict selectivities. Its 22 activation energies are 30 kJ/mol (51%) too low on average. No molecule tested an oxidation, fluoride's attack on Si, or any bond of Si or Ge but Si–O, and nothing tested HfO₂, ZrO₂, a low-k film or any III–V compound but AlN. For Si–O bonds, ωB97M-V's barriers are 13 kJ/mol (19%) too high on average for four methylsiloxanes with H₃O⁺ and OH⁻, but 30 (30%) too low against six etch rates of silica. In our own tests, three new searches in place of the one, with an earlier and less thorough way of following them up, moved 102 barriers by 4 kJ/mol (6%) on average, 13 of them by over 10, and by at most 26. Converging and vibrating the structures again in a triple-zeta basis on every atom moved 21 smaller cases' barriers by 1.2 kJ/mol (1.4%) on average, and by at most 4. The forces leave out the grid's response. Adding it, on a finer grid, moved 34 structures' free energies by 0.3 kJ/mol on average (0.4% of a typical barrier), and by at most 3.", "separate_reactants": {"about": "The zero of every level is the cluster alone at 1 mol/L, and the etchant together with its waters at 1 mol/L, each in the continuum. That leaves out the coming together of HF₂⁻ and NH₄⁺ from a dilute bath, whose free energy is +11 kJ/mol by ωB97M-V at 1 mol/L, from three waters round each.", "cluster": {"centre": "Si2", "centre's_charge": 1.59, "centre's_neighbours": [{"atoms": "Si2–O5", "group": "O(Si), which leaves", "length_ang": 1.673, "bond_order": 0.7, "charge": -1.01, "hydrogen_bonds_accepted": 0}, {"atoms": "Si2–C1", "group": "CH₃", "length_ang": 1.865, "bond_order": 0.82, "charge": -0.92, "angle_from_the_leaving_atom": 108}, {"atoms": "Si2–C3", "group": "CH₃", "length_ang": 1.862, "bond_order": 0.84, "charge": -0.91, "angle_from_the_leaving_atom": 107}, {"atoms": "Si2–C4", "group": "CH₃", "length_ang": 1.865, "bond_order": 0.82, "charge": -0.92, "angle_from_the_leaving_atom": 108}], "highest_filled_eV": -10.222, "lowest_empty_eV": 1.002}, "etchant_with_its_waters": {"molecules": "HF₂⁻ + NH₄⁺ + 3 H₂O", "highest_filled_eV": -11.541}}, "mechanism": "direct: no adduct of the new group was found to lie on the path", "lowest_path_found": [{"point": "the reactants' complex", "molecules": "Si₂C₃H₁₂O + HF₂⁻ + NH₄⁺ + 3 H₂O", "free_energy_at_25_C_kJ_per_mol": {"ωB97M-V": 36.4, "PBE0-D3(BJ)": 31.0, "r²SCAN-D4": 33.8, "LC-ωPBE-D3(BJ)": 32.2, "ωB97M-V in C-PCM": 39.2}, "energy_without_thermal_terms_by_ωB97M-V_kJ_per_mol": -20.0, "centre": "Si2", "centre's_charge": 1.57, "centre's_neighbours": [{"atoms": "Si2–O5", "group": "O(Si), which leaves", "length_ang": 1.7, "bond_order": 0.66, "charge": -0.99, "hydrogen_bonds_accepted": 2}, {"atoms": "Si2–C1", "group": "CH₃", "length_ang": 1.861, "bond_order": 0.84, "charge": -0.91, "angle_from_the_leaving_atom": 107}, {"atoms": "Si2–C3", "group": "CH₃", "length_ang": 1.859, "bond_order": 0.85, "charge": -0.9, "angle_from_the_leaving_atom": 106}, {"atoms": "Si2–C4", "group": "CH₃", "length_ang": 1.862, "bond_order": 0.84, "charge": -0.91, "angle_from_the_leaving_atom": 108}]}, {"point": "saddle 1", "what": "Between the two ends of its descents, Si2–F7 forms, Si2–O5 breaks and H25 moves from F8 to O5.", "unstable_mode_per_cm": "169i", "that_mode_mostly_changes": ["F8–H25", "O5–H25", "Si2–O5"], "free_energy_at_25_C_kJ_per_mol": {"ωB97M-V": 73.5, "PBE0-D3(BJ)": 84.8, "r²SCAN-D4": 77.1, "LC-ωPBE-D3(BJ)": 77.9, "ωB97M-V in C-PCM": 87.7}, "energy_without_thermal_terms_by_ωB97M-V_kJ_per_mol": 24.8, "centre": "Si2", "centre's_charge": 1.52, "centre's_neighbours": [{"atoms": "Si2–O5", "group": "OH(Si), which leaves", "length_ang": 1.995, "bond_order": 0.35, "charge": -0.92, "hydrogen_bonds_accepted": 0}, {"atoms": "Si2–C1", "group": "CH₃", "length_ang": 1.88, "bond_order": 0.85, "charge": -0.87, "angle_from_the_leaving_atom": 90}, {"atoms": "Si2–C3", "group": "CH₃", "length_ang": 1.883, "bond_order": 0.85, "charge": -0.87, "angle_from_the_leaving_atom": 87}, {"atoms": "Si2–C4", "group": "CH₃", "length_ang": 1.875, "bond_order": 0.85, "charge": -0.89, "angle_from_the_leaving_atom": 92}, {"atoms": "Si2–F7", "group": "F", "length_ang": 1.89, "bond_order": 0.35, "charge": -0.59, "hydrogen_bonds_accepted": 3, "angle_from_the_leaving_atom": 174}], "other_changing_bonds": [{"atoms": "O5–H25", "length_ang": 1.179, "bond_order": 0.44}, {"atoms": "F8–H25", "length_ang": 1.171, "bond_order": 0.38}]}, {"point": "the products' complex", "molecules": "SiC₃H₉F + SiH₄O + F⁻ + NH₄⁺ + 3 H₂O", "free_energy_at_25_C_kJ_per_mol": {"ωB97M-V": 20.8, "PBE0-D3(BJ)": 20.2, "r²SCAN-D4": 18.1, "LC-ωPBE-D3(BJ)": 22.5, "ωB97M-V in C-PCM": 34.0}, "energy_without_thermal_terms_by_ωB97M-V_kJ_per_mol": -31.5, "centre": "Si2", "centre's_charge": 1.65, "centre's_neighbours": [{"atoms": "Si2–O5", "group": "OH(Si), which leaves", "length_ang": 4.47, "bond_order": 0, "charge": -0.92, "hydrogen_bonds_accepted": 1}, {"atoms": "Si2–C1", "group": "CH₃", "length_ang": 1.856, "bond_order": 0.84, "charge": -0.92}, {"atoms": "Si2–C3", "group": "CH₃", "length_ang": 1.855, "bond_order": 0.84, "charge": -0.92}, {"atoms": "Si2–C4", "group": "CH₃", "length_ang": 1.856, "bond_order": 0.84, "charge": -0.92}, {"atoms": "Si2–F7", "group": "F", "length_ang": 1.663, "bond_order": 0.59, "charge": -0.58, "hydrogen_bonds_accepted": 1}]}], "barrier": {"at_25_C_kJ_per_mol": {"ωB97M-V": 73.5, "PBE0-D3(BJ)": 84.8, "r²SCAN-D4": 77.1, "LC-ωPBE-D3(BJ)": 77.9, "ωB97M-V in C-PCM": 87.7}, "range_over_the_methods_kJ_per_mol": 14.2, "that_range_as_percent_of_ωB97M-V's_barrier": 19, "by_ωB97M-V_it_runs": "from the separate reactants to saddle 1", "its_parts_by_ωB97M-V_kJ_per_mol": {"energy_in_a_vacuum": 62.9, "the_continuum": -38.1, "zero_point_energy": 1.1, "thermal_enthalpy": 4.2, "minus_T_times_entropy": 43.4}, "the_same_rise_by_the_structures'_B3LYP-D4_kJ_per_mol": 93.9}, "rates": [{"celsius": 25, "barrier_by_ωB97M-V_kJ_per_mol": 73.5, "log10_of_the_rate_per_second_with_1_mol_per_L_of_etchant_with_its_parts_together": {"ωB97M-V": -0.1, "PBE0-D3(BJ)": -2.1, "r²SCAN-D4": -0.7, "LC-ωPBE-D3(BJ)": -0.9, "ωB97M-V in C-PCM": -2.6}}, {"celsius": 80, "barrier_by_ωB97M-V_kJ_per_mol": 82.3, "log10_of_the_rate_per_second_with_1_mol_per_L_of_etchant_with_its_parts_together": {"ωB97M-V": 0.7, "PBE0-D3(BJ)": -1.0, "r²SCAN-D4": 0.2, "LC-ωPBE-D3(BJ)": 0.0, "ωB97M-V in C-PCM": -1.4}}], "net_reaction": {"about": "That bond's reaction with the neutral reagent, between separate molecules in the continuum with no explicit water, each at 1 mol/L but for water, which is pure. Against eight measured equilibria, ωB97M-V's net reactions are 28 kJ/mol (109%) too favourable for the four in which HF replaces a borate's OH, and 6 (47%) off on average for the rest. Against the NBS tables (Wagman et al., J. Phys. Chem. Ref. Data 11, Suppl. 2, 1982), ωB97M-V in SMD hydrates a lone HF 14 kJ/mol (43%) too weakly, and a water 4 kJ/mol (16%) too strongly, which by itself makes the side with HF too high.", "smiles": "C[Si](C)(C)O[SiH3] + F >> C[Si](C)(C)F + O[SiH3]", "free_energy_at_25_C_kJ_per_mol": {"ωB97M-V": -36.6, "PBE0-D3(BJ)": -34.0, "r²SCAN-D4": -38.8, "LC-ωPBE-D3(BJ)": -33.3, "CCSD(T)": -33.9, "ωB97M-V in C-PCM": -33.4}, "energy_without_thermal_terms_by_ωB97M-V_kJ_per_mol": -31.1}, "other_saddles_or_held_points": {"about": "These are the structures' own B3LYP-D4 energies, with no thermal terms, above the reactants' complex. None is on the paths above.", "list": [{"between": ["the reactants' complex", "an adduct"], "is_a_saddle": true, "energy_kJ_per_mol": 71.1, "changing_bonds_ang": ["Si–F 2.22"]}, {"between": ["the products' complex", "an adduct"], "is_a_saddle": true, "energy_kJ_per_mol": 96.2, "changing_bonds_ang": ["Si–O 1.97", "O–H 1.43", "F–H 1.37", "O–H 1.06", "O–H 1.15", "O–H 1.05", "O–H 1.28"]}]}, "starts_in_the_search": 11064, "series": ["Si–OSiH₃, with OH or CH₃ on the centre, in which what changes is the number of CH₃ groups on the centre", "Si–OSiH₃, with F or CH₃ on the centre, in which what changes is the number of CH₃ groups on the centre", "Si–OSiH₃, with OSiH₃ or CH₃ on the centre, in which what changes is the number of CH₃ groups on the centre", "Si(CH₃)₂R–OSiH₃, in which what changes is the group R on the centre", "Si(CH₃)₃–OSiH₃ with each etchant"], "structures_ang": {"the separate cluster": ["C 0.764 1.252 1.228", "Si 0.421 -0.185 0.090", "C 1.201 -1.754 0.718", "C 0.972 0.202 -1.650", "O -1.230 -0.450 0.065", "Si -2.669 0.259 -0.264", "H 1.847 1.455 1.278", "H 0.409 1.042 2.251", "H 0.264 2.168 0.873", "H 2.298 -1.651 0.758", "H 0.963 -2.605 0.058", "H 0.844 -1.995 1.733", "H 0.472 1.108 -2.032", "H 0.740 -0.631 -2.334", "H 2.061 0.376 -1.682", "H -2.909 1.408 0.646", "H -3.740 -0.747 -0.069", "H -2.708 0.747 -1.667"], "the reactants' complex": ["C -2.186 -1.902 -0.619", "Si -0.387 -1.646 -1.019", "C -0.141 -0.245 -2.217", "C 0.415 -3.219 -1.611", "O 0.385 -1.183 0.423", "Si 1.113 -2.038 1.648", "F 2.240 2.313 2.657", "F 0.148 2.075 3.541", "N 1.851 1.443 0.112", "O -1.341 0.799 1.714", "O 0.257 3.406 -1.127", "O -2.149 2.496 -0.240", "H -2.313 -2.686 0.146", "H -2.737 -2.214 -1.521", "H -2.645 -0.974 -0.242", "H -0.627 -0.486 -3.177", "H -0.587 0.687 -1.836", "H 0.929 -0.065 -2.413", "H 0.298 -4.035 -0.879", "H 1.492 -3.074 -1.798", "H -0.053 -3.545 -2.554", "H 2.349 -2.686 1.150", "H 0.188 -3.072 2.168", "H 1.445 -1.065 2.713", "H 1.186 2.199 3.122", "H 1.323 0.559 0.164", "H 2.064 1.778 1.082", "H 1.279 2.163 -0.392", "H 2.724 1.279 -0.399", "H -0.745 0.157 1.285", "H -0.788 1.258 2.390", "H 0.258 3.339 -2.094", "H -0.653 3.124 -0.850", "H -1.881 1.892 0.502", "H -2.713 3.169 0.171"], "saddle 1": ["C -1.038 0.380 -1.362", "Si -0.425 -0.018 0.370", "C 1.242 -0.767 0.824", "C -1.615 0.353 1.771", "O -1.106 -1.884 0.182", "Si -1.838 -2.923 1.238", "F 0.346 1.707 0.410", "F -0.021 -2.738 -1.719", "N 1.931 -1.160 -2.795", "O -1.226 3.927 0.273", "O 2.355 1.374 -1.498", "O 1.484 2.517 2.752", "H -1.660 1.288 -1.297", "H -1.644 -0.420 -1.809", "H -0.209 0.617 -2.045", "H 2.012 -0.013 1.042", "H 1.109 -1.393 1.722", "H 1.620 -1.431 0.034", "H -2.650 0.126 1.470", "H -1.573 1.411 2.070", "H -1.385 -0.254 2.662", "H -3.249 -2.527 1.469", "H -1.801 -4.282 0.643", "H -1.131 -2.940 2.543", "H -0.580 -2.338 -0.771", "H 2.818 -1.675 -2.762", "H 2.044 -0.248 -2.294", "H 1.174 -1.743 -2.359", "H 1.695 -0.976 -3.776", "H -0.679 3.113 0.310", "H -2.022 3.703 0.777", "H 1.670 1.597 -0.832", "H 2.294 2.079 -2.161", "H 1.071 2.233 1.909", "H 0.988 3.307 3.011"], "the products' complex": ["C -2.394 1.013 1.308", "Si -2.250 -0.197 -0.091", "C -0.831 0.190 -1.221", "C -3.850 -0.451 -0.997", "O 1.825 -0.325 1.742", "Si 1.422 0.159 3.265", "F -1.888 -1.663 0.604", "F 2.644 1.355 0.089", "N 2.500 0.305 -2.316", "O 0.722 3.142 0.367", "O 0.829 -2.565 0.555", "O 1.768 -2.404 -2.001", "H -2.638 2.013 0.911", "H -1.446 1.091 1.864", "H -3.190 0.722 2.013", "H 0.105 0.279 -0.650", "H -1.009 1.150 -1.735", "H -0.702 -0.591 -1.986", "H -4.154 0.487 -1.490", "H -3.748 -1.227 -1.773", "H -4.657 -0.750 -0.307", "H 0.610 1.402 3.241", "H 2.631 0.407 4.095", "H 0.633 -0.939 3.873", "H 2.177 0.358 1.070", "H 3.401 0.373 -2.798", "H 1.793 0.802 -2.867", "H 2.570 0.745 -1.349", "H 1.208 -1.764 0.995", "H -0.040 2.637 0.686", "H 1.440 2.467 0.258", "H -0.130 -2.401 0.557", "H 1.390 -2.485 -1.086", "H 2.223 -0.702 -2.230", "H 1.038 -2.633 -2.595"]}, "run_times": ["search by a learned potential (OrbMol-v2) plus a model of solvation (35 atoms): 1,043 s on 32 vCPUs (AMD EPYC).", "convergence of saddles, with the descents to their ends, by B3LYP-D4 in C-PCM water, in PySCF, 5 runs (35 atoms): 984 to 2,190 s each on 16 vCPUs (AMD EPYC, Intel Xeon).", "relaxation of the lowest candidates by B3LYP-D4 in C-PCM water, in PySCF, 2 runs (35 atoms): 617 to 652 s each on 16 vCPUs (Intel Xeon).", "vibrations by B3LYP-D4 in C-PCM water, in PySCF, 3 runs (35 atoms): 764 to 1,064 s each on 32 vCPUs (AMD EPYC, Intel Xeon).", "search by a learned potential (OrbMol-v2) plus a model of solvation, 3 runs (14 to 18 atoms): 19 to 483 s each on 16 vCPUs (AMD EPYC, Intel Xeon).", "relaxation of the lowest candidates by B3LYP-D4 in C-PCM water, in PySCF, 5 runs (2 to 18 atoms): 12 to 288 s each on 4 vCPUs (AMD EPYC).", "vibrations by B3LYP-D4 in C-PCM water, in PySCF, 2 runs (17 to 18 atoms): 161 to 165 s each on 16 vCPUs (AMD EPYC).", "search by a learned potential (OrbMol-v2) plus a model of solvation, 2 runs (2 to 6 atoms): 11 to 18 s each on 4 vCPUs (AMD EPYC).", "vibrations by B3LYP-D4 in C-PCM water, in PySCF, 3 runs (2 to 14 atoms): 7 to 202 s each on 4 vCPUs (AMD EPYC).", "def2-TZVPD single points in PySCF, in four functionals in SMD water, and in ωB97M-V also in C-PCM and a vacuum, 3 runs (35 atoms): 730 to 757 s each on 8 vCPUs (AMD EPYC).", "def2-TZVPD single points in PySCF, in four functionals in SMD water, and in ωB97M-V also in C-PCM and a vacuum, 5 runs (2 to 18 atoms): 11 to 234 s each on 4 vCPUs (AMD EPYC)."]}